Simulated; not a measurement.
{"formula": "La3RuIn", "space_group": "P2_1/m", "property": "electric field gradients and quadrupole couplings", "method": {"name": "r²SCAN", "program": "dft", "known_error": "In our tests on 74 crystals, 83 quadrupole couplings of various elements lay typically 10% from the measured ones, and within 25% four times in five, though small ones can be far off."}, "notes": ["The gradients are for atoms at rest. Vzz is the tensor's principal value of largest size. A coupling is the size of eQVzz/h, for the isotope's tabulated quadrupole moment Q (Stone, IAEA, INDC(NDS)-0833, 2021). A site's number counts its element's sites in the structure's order.", "Spin–orbit coupling is left out, which can move the gradients at and beside In. In our tests it moved some heavy elements' by next to nothing, and Bi's in Bi₂Se₃ by over half."], "caution": "Some of these results are doubtful; see the notes after them.", "structure": {"cell": {"a": 6.17, "b": 7.341, "c": 7.143, "beta": 110.37}, "sites": [["La", "2e", 0.1631, 0.25, 0.1579], ["La", "4f", 0.2982, 0.0085, 0.714], ["Ru", "2e", 0.6432, 0.25, 0.043], ["In", "2e", 0.783, 0.25, 0.6999]], "relaxed_in": "r²SCAN", "starting_structure": "a calculated one from the Alexandria database"}, "values": {"sites": {"La1": {"Vzz_1e21_V_per_m2": -1.33, "asymmetry": 0.17, "isotope": "139La", "quadrupole_coupling_size_MHz": 6.61, "highest_NQR_line_MHz": 1.41}, "La2": {"Vzz_1e21_V_per_m2": 21.0, "asymmetry": 0.15, "isotope": "139La", "quadrupole_coupling_size_MHz": 105, "highest_NQR_line_MHz": 22.4}, "Ru": {"Vzz_1e21_V_per_m2": -15.2, "asymmetry": 0.17, "isotope": "101Ru", "quadrupole_coupling_size_MHz": 169, "highest_NQR_line_MHz": 50.4}, "In": {"Vzz_1e21_V_per_m2": -0.93, "asymmetry": 0.53, "Vzz_axis": "along b", "isotope": "115In", "quadrupole_coupling_size_MHz": 17.3, "highest_NQR_line_MHz": 2.82}}}, "ground_state": {"method": "r²SCAN", "program": "dft", "energy_above_hull_meV_per_atom": 50, "magnetic_order": "none"}, "notes_on_the_results": {"notes": ["By Löwdin's projections, In's p orbital along the axis of Vzz holds 0.87 electrons, and the two across it 0.80 each on average. These counts move charge from anions to cations, so they compare only between sites with like neighbours, and to about 0.03 electron. In our tests an imbalance of under 0.2 electron followed the gradient poorly.", "At La1, La2 and Ru, a coarser mesh of k-points may change the gradient by up to a quarter, or by 0.04 × 10²¹ V/m² where it is small.", "The remaining notes are on the crystal's structure and ground state.", "The crystal lies 50 meV per atom above another structure of this formula, one from OQMD in space group P6_3/mmc."]}, "run_times": {"this_property": ["r²SCAN single point with electric field gradients, 2 runs (10 atoms): 21 s (648 k-points) and 58 s (1,320 k-points) on 16 vCPUs (Intel Xeon).", "r²SCAN single point (10 atoms, 280 k-points): 11 s on 16 vCPUs (AMD EPYC).", "Together these used 24 vCPU-minutes."]}}